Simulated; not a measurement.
{"material": "amorphous Ti₅₀Zr₃₂La₁₈ oxide", "nominal_atomic_percent": {"La": 6.19, "O": 65.64, "Ti": 17.18, "Zr": 11.0}, "how_its_cells_were_made": "The learned potential PET-MAD-S 1.6 cooled 6 melts of about 99 atoms (starting temperature 3600 to 4000 K) at 78 to 87 K/ps, with its pressure corrected to DFT's, to 45% of their starting temperature, and then to 300 K in a few ps. VASP, in r²SCAN+rVV10 without spin, then relaxed each glass's atoms and volume at 0 K. Springs kept the hot anions from pairing. So fast a quench leaves more disorder than a real glass has, and the composition may really crystallise or unmix.", "cells": 6, "density": {"method": "The volume that VASP's r²SCAN+rVV10 gave after the learned potential's quench.", "known_error": "It was 4% from the measured density (root mean square) in 45 oxide glasses and dense films.", "g_per_cm3": 4.98}, "thermal_conductivity": {"method": "Calculated by the harmonic theory of Allen and Feldman, in r²SCAN+rVV10 without spin, by our plane-wave PAW DFT code. That relaxed each cell's atoms again at its volume, to 0.003 eV/Å, and found its force constants by perturbation theory, at 500 eV and Γ. They were interpolated to 4×4×4 wavevectors, with the long-ranged forces of the Born charges. A mode's diffusivity sums its couplings to the others by the heat flux, and we gave that sum's delta function a Gaussian's standard deviation of 1.1 to 1.2 meV, which is four spacings of the lower half of the modes. The modes have Bose–Einstein statistics, and the structure is frozen at every temperature. Anharmonicity, the long free paths of sound waves, any electrons' heat and a film's interfaces are left out.", "known_error": "It usually reads low, and it failed its check on films. For about 55 bulk oxide glasses at room temperature, it gave a median 0.8 of the measured value, and 0.65 to 1.1 for eight in ten. About a quarter of those were measured as diffusivities, which we multiplied by our own heat capacities. For 19 oxide and nitride films the median was 0.8 too, but that range was 0.5 to 1.6, and it predicted the changes between one laboratory's films no better than assuming none. In–Zn and In–Ga–Zn oxides read 0.45 to 0.75, and no oxide of Hf or Zr could be checked. Other temperatures are nearly unchecked, and the cold values can be much lower still, as Si₃N₄'s was at 100 K.", "numerical_tests": "In tests on three to fourteen oxide cells each, other k-points, a higher cutoff or HSE06 moved the value at 300 K by under 2%. Twice the atoms moved Al₂O₃'s by 2%, and SiO₂'s by −1 ± 8%. VASP's force constants, with our own sum, agreed within 3% in two cells.", "cautions": ["Some of these results are doubtful; see the notes after them."], "at_300_k_w_per_m_k": 0.978, "its_standard_error_over_the_cells": 0.02, "by_cell_at_300_k_w_per_m_k": {"1": 0.94, "2": 0.972, "3": 0.957, "4": 0.912, "5": 1.02, "6": 1.07}, "thermal_diffusivity_at_300_k_mm2_per_s": 0.391, "by_temperature_w_per_m_k": {"100 K": 0.453, "150 K": 0.653, "200 K": 0.799, "250 K": 0.904, "300 K": 0.978, "400 K": 1.07, "500 K": 1.12, "600 K": 1.15}, "notes_on_the_results": {"cautions": ["In cells 4 and 5, some interpolated modes away from Γ are imaginary, and are left out."]}}, "minimum_thermal_conductivity": {"method": "Cahill and Pohl's formula, for comparison, with the speeds of sound from Voigt's averages of VASP's r²SCAN+rVV10 elastic constants. For those a learned potential proposed how the ions follow a strain.", "known_error": "For about 75 oxides and nitrides, the value at 300 K was a median 1.0 times the measured one, and 0.7 to 1.6 for eight in ten. Such cells' Young's moduli average about a fifth under the measured ones, so the speeds are probably a tenth low.", "longitudinal_and_transverse_speeds_km_per_s": [5.77, 2.98], "at_300_k_w_per_m_k": 1.0, "at_high_temperature_w_per_m_k": 1.2}, "thermodynamics": {"method": "Our harmonic sums over the same r²SCAN+rVV10 modes of our DFT code, at constant volume.", "known_error": "They weren't checked against measurements. They leave out anharmonicity, expansion, the glass transition and the configurational entropy.", "heat_capacity_j_per_g_k": {"100 K": 0.195, "150 K": 0.306, "200 K": 0.392, "250 K": 0.456, "300 K": 0.503, "400 K": 0.562, "500 K": 0.595, "600 K": 0.616}, "vibrational_entropy_at_300_k_j_per_k_and_mole_of_atoms": 18.9, "zero_point_energy_mev_per_atom": 69.3}, "vibrations": {"method": "Our sums over the same harmonic r²SCAN+rVV10 modes and Allen–Feldman diffusivities of our DFT code, with the cells pooled. A participation ratio is 1 where all atoms share a mode's energy equally.", "known_error": "They weren't checked against measurements. In four cells of various glasses, VASP's wavenumbers agreed within about 5 cm⁻¹ (root mean square). So small a cell describes the lowest band poorly, and overstates a localised mode's participation ratio.", "columns": ["per cent of the modes", "their mean diffusivity in mm²/s", "per cent of the conductivity at 300 K", "their mean participation ratio at Γ", "per cent of the infrared intensity at Γ, by the Born charges of every cell"], "by_wavenumber_per_cm": {"0 to 50": [1.3, 1.194, 5.1, 0.15, 0.2], "50 to 100": [6.0, 0.556, 11.2, 0.2, 0.9], "100 to 150": [8.2, 0.467, 12.7, 0.3, 2.3], "150 to 200": [8.7, 0.418, 11.7, 0.41, 4.4], "200 to 250": [8.9, 0.386, 10.6, 0.46, 7.0], "250 to 300": [8.9, 0.373, 9.8, 0.46, 10.1], "300 to 350": [8.6, 0.358, 8.6, 0.45, 11.1], "350 to 400": [7.9, 0.34, 7.0, 0.43, 10.7], "400 to 450": [7.5, 0.317, 5.8, 0.4, 10.5], "450 to 500": [7.1, 0.296, 4.8, 0.37, 10.9], "500 to 550": [6.0, 0.295, 3.7, 0.33, 8.6], "550 to 600": [5.0, 0.298, 2.8, 0.31, 7.9], "600 to 650": [4.2, 0.288, 2.1, 0.3, 5.3], "650 to 700": [2.9, 0.314, 1.4, 0.3, 3.3], "700 to 750": [2.9, 0.318, 1.3, 0.29, 2.6], "750 to 800": [2.8, 0.284, 1.0, 0.21, 1.9], "800 to 850": [2.2, 0.213, 0.5, 0.14, 1.6], "850 to 900": [0.8, 0.181, 0.1, 0.09, 0.7]}}, "dielectric_response": {"method": "Perturbation theory in r²SCAN+rVV10 by our DFT code, on a shifted 2×2×2 mesh, with the ions' part from the harmonic modes at Γ. One soft mode can dominate that part in a cell, so these are medians over every cell.", "known_error": "These weren't themselves checked against measurements. In 356 oxide cells both constants were a median 2% above those of a method in VASP, whose static constant erred by about 25% against measured oxides. That one was 1.6 to 1.8 times too high for five of nine films with much La or Zr, and only 0.4 to 0.6 of the four highest measured constants, those of Nb₂O₅, SrTa₂O₆, LaLuO₃ and a bismuth borate.", "electronic_dielectric_constant": 4.99, "static_dielectric_constant": 26.4, "mean_born_charges_e": {"La": 4.44, "O": -2.59, "Ti": 4.88, "Zr": 5.34}}, "run_times": ["r²SCAN+rVV10 relaxation, perturbation theory with a field and Allen–Feldman sums in our DFT code, 6 runs (99 atoms): 543 to 797 s each on 16 vCPUs (AMD EPYC, Intel Xeon)."]}